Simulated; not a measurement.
{"formula": "LiFeGe2O6", "space_group": "C2/c", "property": "relaxed structure and formation energy", "method": {"name": "r²SCAN+U (U = 2.5 eV on Fe)", "program": "dft", "known_error": "On oxides and halides with a U in our tests, it missed measured formation enthalpies by 0.03 eV per atom and volumes by 1% on average. Its competing phases and elements may have used any of our builds. Put on one zero, their energies agreed within 0.13 meV per atom in nine of ten, but about one magnetic run in fifty ended in another state."}, "notes": ["A learned potential took the relaxation's first steps, and DFT finished it. No distortion of lower symmetry was looked for, except any that an order of spins or orbitals brings, so the crystal may be unstable against one.", "The hull is built from a list of measured and predicted phases of these elements, in the same method. Most of those were relaxed by a learned potential and then loosely by DFT, which in a few left the potential's cell as it was.", "The energies of the metals with a U, and of O₂, F₂ and Cl₂, each have a shift that is fitted to measured formation enthalpies.", "A label such as O1 counts that element's sites, in the structure's order.", "The formation energy is relative to bcc Li, Fe's fitted energy, diamond Ge and O₂'s fitted energy.", "In our tests on oxides, the gap in r²SCAN with a U missed measured ones by 0.5 eV on average, and was about as often too wide as too narrow.", "r²SCAN+U can choose the wrong magnetic order, or give one to a crystal that really has none."], "values": {"formation_energy_eV_per_atom": -1.938, "energy_above_hull_meV_per_atom": 13, "band_gap_eV": 2.9, "gap_is_direct": false, "least_direct_gap_eV": 2.98, "density_g_per_cm3": 4.63, "volume_Å3_per_atom": 10.9, "magnetic_order": "antiferromagnetic", "kind_of_order_is_decided_in_this_method": true, "net_moment_μB_per_formula_unit": 0.0, "dimensions_of_bonding": 3, "is_polar": false, "nearest_neighbours_Å": {"Ge–O": 1.72, "Fe–O": 1.94, "Li–O": 2.08}, "neighbours": {"Li": "6 O (2 at 2.08, 2 at 2.13 and 2 at 2.36 Å) [LiO₆ octahedron, uneven bonds, angles 81 to 100°]", "Fe": "6 O (2 at 1.94, 2 at 2.03 and 2 at 2.13 Å) [FeO₆ octahedron, angles 81 to 98°]", "Ge": "4 O (1 at 1.72 and 3 at 1.77 Å) [GeO₄ tetrahedron, angles 106 to 119°]", "O1": "1 Ge at 1.77 Å, 2 Fe at 2.03 and 2.13 Å and 1 Li at 2.13 Å", "O2": "1 Ge at 1.72 Å, 1 Fe at 1.94 Å and 1 Li at 2.08 Å", "O3": "2 Ge at 1.77 Å (121° apart) and 1 Li at 2.36 Å"}, "shortest_distances_of_other_pairs_Å": {"Li–Fe": 2.98, "Ge–Ge": 3.08, "Fe–Fe": 3.17, "Li–Ge": 3.27, "Fe–Ge": 3.32}, "lowest_mixture_of_other_formulas": [{"formula": "Li4Ge5O12", "space_group": "P-1", "share_of_atoms": 0.42, "formation_energy_eV_per_atom": -2.081, "structure_is_from": "the Materials Project"}, {"formula": "GeO2", "space_group": "P4_2/mnm", "share_of_atoms": 0.3, "formation_energy_eV_per_atom": -1.917, "structure_is_from": "the Materials Project"}, {"formula": "LiFe5O8", "space_group": "P4_332", "share_of_atoms": 0.28, "formation_energy_eV_per_atom": -1.789, "structure_is_from": "the Materials Project"}], "energy_above_that_mixture_meV_per_atom": 13}, "measured": ["Measured on LiFeGe2O6 (P21/c): volume 11.13 Å³/atom (diffraction)."], "structure": {"cell": {"a": 9.68, "b": 8.848, "c": 5.223, "beta": 102.96}, "sites": [["Li", "4e", 0, 0.2361, 0.25], ["Fe", "4e", 0, 0.6019, 0.25], ["Ge", "8f", 0.2009, 0.0921, 0.7812], ["O", "8f", 0.1124, 0.4183, 0.1263], ["O", "8f", 0.1226, 0.2534, 0.63], ["O", "8f", 0.1402, 0.0639, 0.0735]], "relaxed_in": "r²SCAN+U (U = 2.5 eV on Fe)", "before_relaxation": {"source": "a calculated one from the Materials Project", "space_group": "C2/c", "cell": {"a": 9.761, "b": 8.946, "c": 5.271, "beta": 102.29}, "sites": [["Li", "4e", 0, 0.2297, 0.25], ["Fe", "4e", 0, 0.6003, 0.25], ["Ge", "8f", 0.2004, 0.0922, 0.7883], ["O", "8f", 0.1125, 0.4187, 0.1247], ["O", "8f", 0.1223, 0.2518, 0.6331], ["O", "8f", 0.1395, 0.0655, 0.0837]]}}, "notes_on_the_results": {"notes": ["Through its 6 O, Li shares edges with 3 Fe, and corners with 8 Ge. Through its 6 O, Fe shares edges with 3 Li and 2 Fe, and corners with 6 Ge. Through its 4 O, Ge shares corners with 4 Li, 3 Fe and 2 Ge (Ge–O–Ge 121°).", "Another structure of this formula, a measured one (COD 9013617) in space group P2_1/c, lies 5 meV per atom below the crystal. That structure has a formation energy of −1.943 eV per atom and 11.1 Å³ per atom, and is listed with 40 atoms in its primitive cell. On its own mesh of k-points, that structure's gap is 3.0 eV in r²SCAN+U (a full calculation may find another magnetic order, and a gap that differs by about 1 eV).", "The relaxed crystal is itself among the listed phases, one from the Materials Project, and the Materials Project or the COD lists a sample in its space group.", "Occupations of the d shells' natural orbitals, out of 1 for each spin, with U = 2.5 eV on Fe: Fe, majority 1.00 × 3, 0.99 × 2 and minority 0.25, 0.24, 0.10, 0.08, 0.07.", "The band gap is indirect, from the zone-boundary point k = (1, 0, 0) to Γ. The least direct gap lies at the zone-boundary point k = (1, 0, 0). Here k is in the reciprocal axes of the conventional cell."]}, "run_times": {"relaxation_and_ground_state": ["r²SCAN+U single point, 6 runs (20 atoms, spin-polarised): from 12 s (48 k-points, light settings) to 20 s (48 k-points) on 4 vCPUs (AMD EPYC), summing to 98 s.", "r²SCAN+U single point, 11 runs (spin-polarised): from 6 s (20 atoms, 64 k-points, light settings) to 31 s (20 atoms, 196 k-points) on 16 vCPUs (AMD EPYC), summing to 2.6 min.", "r²SCAN+U relaxation, 2 runs (20 atoms, 48 k-points, spin-polarised): 16 s (7 steps) and 18 s (5 steps) on 16 vCPUs (AMD EPYC).", "r²SCAN+U single point (20 atoms, 48 k-points, light settings): 14 s on 4 vCPUs (AMD EPYC).", "r²SCAN+U single point with band energies, 2 runs (20 atoms, 196 k-points, spin-polarised): 27 s (bands at 10 k-points) and 46 s (bands at 90 k-points) on 16 vCPUs (AMD EPYC).", "Together these used 78 vCPU-minutes."]}}